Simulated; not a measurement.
{"formula": "Cu2MgSiSe2S2", "space_group": "Fmm2", "property": "effective masses", "method": {"name": "r²SCAN without spin–orbit coupling or phonons, as the bare bands' conductivity masses, averaged over each edge's carriers at 300 K", "program": "The DFT code and BoltzTraP2 26.3.1", "known_error": "In our tests against HSE06 with spin–orbit coupling, r²SCAN's mean masses were 8% off for the electrons of 12 semiconductors and 13% off for the holes of nine, which were mostly too light."}, "notes": ["A carrier's mass is the harmonic mean over directions.", "The distance to the next band is the least at one k-point, among the states within 0.1 eV of the edge.", "The remaining notes are on the crystal's structure and ground state.", "r²SCAN puts Cu's and Ag's filled d levels too high, so such a compound's gap is typically 0.6 to 1.1 eV too narrow, and can close."], "values": {"electron_mass_mₑ": 0.25, "electron_masses_by_direction_mₑ": {"along a": 0.24, "along b": 0.25, "along c": 0.26}, "electron_density_of_states_mass_mₑ": 0.24, "effective_density_of_conduction_states_at_300_K_per_cm3": 2.9e+18, "conduction_bottom_at": "Γ", "distance_to_the_next_conduction_band_eV": 0.44, "hole_mass_mₑ": 1.0, "hole_masses_by_direction_mₑ": {"along a": 0.7, "along c": 1.3, "along b": 1.4}, "hole_density_of_states_mass_mₑ": 1.7, "effective_density_of_valence_states_at_300_K_per_cm3": 5.8e+19, "valence_top_at": "Γ", "distance_to_the_next_valence_band_eV": 0.0}, "structure": {"cell": {"a": 7.812, "b": 7.831, "c": 10.549}, "sites": [["Cu", "8b", 0.25, 0.25, 0], ["Mg", "4a", 0, 0, 0.2232], ["Si", "4a", 0, 0, 0.7327], ["Se", "8c", 0, 0.2318, 0.8638], ["S", "8d", 0.2214, 0, 0.61]], "relaxed_in": "r²SCAN", "starting_structure": "a calculated one from the Open Quantum Materials Database"}, "ground_state": {"method": "r²SCAN", "program": "dft", "energy_above_hull_meV_per_atom": 25, "magnetic_order": "none"}, "run_times": {"this_property": ["r²SCAN single point with band energies, 2 runs (8 atoms, 4×4×4 k-mesh): 9 s (bands at 41 k-points) and 13 s (bands at 79 k-points) on 4 vCPUs (AMD EPYC).", "r²SCAN single point with band energies, 4 runs (8 atoms, 4×4×4 k-mesh): from 16 s (bands at 274 k-points) to 21 s (bands at 320 k-points) on 16 vCPUs, summing to 74 s.", "BoltzTraP2, band interpolation and Boltzmann transport (8 atoms, 4 bands, 620 irreducible k-points): 42 s on 4 vCPUs (AMD EPYC).", "Together these used 24 vCPU-minutes."]}}